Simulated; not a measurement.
{"property": "capture of carriers at a defect's level", "host": "α-Al₂O₃", "formula": "Al2O3", "space_group": "R-3c", "defect": "C on a site of Al next to Y on a site of Al", "symbol": "C_Al–Y_Al", "level": "(-2/-3)", "method": "Every value is calculated by DFT, and not measured, in our plane-wave PAW DFT code. Each is under its method's name: the screened hybrid HSE06; DD-r²SCAN, which is r²SCAN with a share of 1/ε∞ = 0.322 of unscreened exact exchange; the middle-range hybrid HISS; or plain r²SCAN, whose gap is too narrow. The cell has 190 sites, on r²SCAN's lattice, with one mean-value k-point and smooth cutoffs centred on 510 eV (HSE06 and HISS) and 540 eV (DD-r²SCAN and r²SCAN). Each charge's start came from a search of many sites, shapes and spins in r²SCAN and HSE06, on an earlier build. HSE06 relaxed those starts. To find two states that a downhill path joins, one charge's structure is then given the other charge and relaxed. Each method relaxed both states at those spins, and followed each along the line through the minima, with closed shells kept unpolarised. Lower electronic states were searched for at both minima's structures, and not at the other points. The points take a looser SCF tolerance than the default, which moved a test's energy by under 0.2 meV. Where the carrier leaves its orbital on the defect, the difference of the two curves is extended as a straight line. Levels have Kumagai and Oba's correction (Phys. Rev. B 89, 195205), and count from that method's own band edges. The ions beyond the cell are added, as a second vibration that a point charge displaces, to the relaxation energies, Huang–Rhys factors, light, barriers and cross-sections. Cross-sections follow Alkauskas, Yan and Van de Walle (Phys. Rev. B 90, 075202), on each method's anharmonic curves. All take HSE06's electron–phonon coupling with the bands within 26 meV of the edge, uncorrected for the cell's charge, and a point charge's Sommerfeld factor at HSE06's harmonic mean mass. That analysis is by our own code. There is no spin–orbit coupling, dispersion term, vibrational entropy or narrowing of the gap by vibrations.", "lab_check": {"result": "This kind missed most of the marks that were set before it was compared with measurements. Only its levels passed. The figures are HSE06's, mostly for Si, Ge and GaN, and no gate oxide or silicon nitride was checked.", "levels": "Passed in HSE06 and DD-r²SCAN, and missed in the other two. 55 of 57 were found, and missed by 0.13 eV on average (10% of the gap), and by up to 0.67. DD-r²SCAN's missed by 0.13, HISS's by 0.18 and r²SCAN's by 0.28. Differences within a host missed by 0.14 eV, which is 90% of their mean size, though those over 0.2 eV had the right sign in 93% of pairs. The only three in oxides (Ga₂O₃ and ZnO) were all about 0.4 eV too shallow (34 to 71% of their depth). HSE06's gaps of GaN and AlN are 8% too narrow, and the other hybrids' 5 to 16% too wide. Oxides' gaps may be further off.", "relaxation_energies": "Missed. 20 were too large by 0.17 eV on average (53% of the measured mean), as an offset and not a factor, and the other hybrids' were larger still. In GaN about 0.07 eV of that comes from how the measured ones are defined. Changes within a host were good to 28%, and those over 0.1 eV had the right sign in 96% of pairs. Ten phonon energies were 37% too low, largely as they leave out the ions beyond the cell.", "light": "Missed. All 16 energies were too low, by 0.45 eV on average (17%; DD-r²SCAN's missed by 12% and HISS's by 11%) and by up to 1.3 in ZnO, though changes over 0.2 eV within a host all had the right sign. Ten widths in GaN were within 11% on average, but their order was unreliable.", "cross_sections": "Missed badly. 30 of 44 got a value. The 16 that release under three times their relaxation energy were off by a median factor of 10, and by up to 10⁵. The other 14 were off by a median factor of about 6,000, and by up to 10¹⁰ or more, nearly all too low, as were all 7 at attractive centres.", "barriers": "Missed. The cross-sections' own had a value for only 11, which missed by 0.02 eV on average, or as much as their size. Of the 16 classical barriers on the curves, 8 were under 0.1 eV, and the rest were 0.12 to 2.3 eV. So a high barrier or a small cross-section here doesn't show that the real capture is slow."}, "known_error": "A random sample, of 69 levels of 25 defects, was repeated in HSE06 in a cell about twice as large, at one k-point. In gaps over 2 eV the levels moved by 0.3% of the gap on average, the relaxation energies by 1.5% of their mean and the barriers by 5% of theirs. In narrower gaps those were 1.3%, 7% and 27%, the last mostly in a few cases. Cross-sections typically moved under twofold, but at worst by over 10⁵ (in Ge). By the later, fuller set of those repeats, about one in nine distances between the minima, and one in seven Huang–Rhys factors, moved by 10% or more. Searching 26 crossings in all coordinates changed their barriers by about 20% of their mean, and lowered 5 by over 0.1 eV. In a small cell, VASP's HSE06 repeated 172 sums of the two relaxation energies to 0.3% of their mean in the wider gaps, and to 0.5% in the narrower. In one more it ended in another electronic state, and was 55% higher. A barrier that rests on an extended curve is rough. Searching 61 defects again, with three times the random moves, found a lower state at 7 of their 183 stable charges (4%).", "definitions": "Q is the mass-weighted distance along the straight line from the higher charge's minimum (x = 0) to the lower's (x = 1). A charge's relaxation energy is its energy at the other's structure above its own minimum. Its phonon energy is from the cell's curvature along Q about that minimum, and its Huang–Rhys factor counts the phonons in its relaxation. A barrier on the curves is the least classical energy at which the two states meet, with the carrier at its band's edge. Tunnelling or a crossing off the line can make a real activation energy far lower, and a repulsive centre's field adds to it. Marcus's is (released − λ)²/4λ, for the mean relaxation energy λ, where the two are within twofold. A capture is inverted if it releases more than the final charge's relaxation energy. Light's energies are vertical ones, between the level and that band's edge. They're given where they lie in the gap and both charges keep the carrier on the defect, and don't show that it glows. A width is at half height, for a Gaussian. It takes one vibration along the line for all those in the cell, and so is narrower than they would give wherever soft and stiff ones both take part. A cross-section is for direct capture by many phonons alone, into one final structure, and is the coefficient over √(3kT/m), with the density-of-states mass. It leaves out capture through excited or hydrogen-like states, other vibrations, Auger capture and light, so a real one can be far larger. The carrier is taken to be in its band, though many oxides trap holes by themselves. A host's atom between the sites, with an empty site beside it, has sometimes just swung aside by about 1 Å, with its bonds whole. A small v is a vacancy.", "notes_with_values_in_HSE06_unless_they_name_another_method": ["Some of these results are doubtful; see the notes after them."], "band_gap_eV": {"HSE06": 8.11, "DD-r²SCAN": 10.15, "HISS": 9.45, "r²SCAN": 7.15}, "level_above_valence_band_eV": {"HSE06": 5.67, "DD-r²SCAN": 6.8, "HISS": 6.31, "r²SCAN": 4.99}, "distance_between_the_minima_u½Å": {"HSE06": 3.67, "DD-r²SCAN": 3.75, "HISS": 3.74, "r²SCAN": 3.72}, "longest_move_of_an_atom_Å": {"HSE06": 0.58, "DD-r²SCAN": 0.6, "HISS": 0.6, "r²SCAN": 0.58}, "part_of_each_relaxation_energy_from_ions_beyond_the_cell_eV": 0.39, "states": [{"charge": -2, "net_spin_μB": 1, "structure_in_HSE06": "One C lies 0.77 Å from a 4-fold site of O, with 1 O at 1.21 Å, 1 Al at 2.10 Å and 1 Y at 2.39 Å. One Y lies 0.38 Å from a 6-fold site of Al, with 7 O at 2.06 to 3.04 Å and 1 C at 2.39 Å. A 6-fold site of Al is empty, 1.71 Å from the C and 3.47 Å from the Y. Those two atoms are 2.39 Å apart. Of the host's other atoms, these have drawn apart: Al–O from 1.97 to 2.66 Å.", "relaxation_energy_eV": {"HSE06": 1.69, "DD-r²SCAN": 1.8, "HISS": 1.83, "r²SCAN": 1.61}, "phonon_energy_meV": {"HSE06": 41, "DD-r²SCAN": 47, "HISS": 47, "r²SCAN": 39}, "Huang_Rhys_factor": {"HSE06": 35.0, "DD-r²SCAN": 33.0, "HISS": 34.0, "r²SCAN": 35.0}}, {"charge": -3, "net_spin_μB": 0, "structure_in_HSE06": "One C lies 0.51 Å from a 4-fold site of O, with 1 O at 1.24 Å, 2 Al at 1.91 to 1.96 Å and 1 Y at 2.49 Å. One Y lies 0.55 Å from a 6-fold site of Al, with 8 O at 2.07 to 2.94 Å and 1 C at 2.49 Å. A 6-fold site of Al is empty, 2.07 Å from the C and 3.31 Å from the Y. Those two atoms are 2.49 Å apart. Of the host's other atoms, these have drawn apart: Al–O from 1.97 to 2.70 Å and Al–O from 1.86 to 2.52 Å.", "relaxation_energy_eV": {"HSE06": 1.97, "DD-r²SCAN": 2.11, "HISS": 2.11, "r²SCAN": 1.91}, "phonon_energy_meV": {"HSE06": 63, "DD-r²SCAN": 69, "HISS": 69, "r²SCAN": 60}, "Huang_Rhys_factor": {"HSE06": 29.0, "DD-r²SCAN": 28.0, "HISS": 28.0, "r²SCAN": 29.0}}], "electron_capture": {"reaction": "C_Al–Y_Al(-2) + e⁻ → C_Al–Y_Al(-3)", "centre": "repulsive", "energy_released_eV": {"HSE06": 2.44, "DD-r²SCAN": 3.35, "HISS": 3.13, "r²SCAN": 2.16}, "barrier_on_the_curves_eV": {"DD-r²SCAN": "not found, as the level stops moving", "HISS": "not found, as the level stops moving", "r²SCAN": 0.03}, "Marcus's_barrier_eV": {"HSE06": 0.05, "DD-r²SCAN": 0.25, "HISS": 0.17, "r²SCAN": 0.02}, "emitted_light_eV": {"HSE06": 0.47, "DD-r²SCAN": 1.24, "HISS": 1.03, "r²SCAN": 0.25}, "absorbed_light_that_frees_the_carrier_eV": {"HSE06": 4.14, "DD-r²SCAN": 5.15, "HISS": 4.97, "r²SCAN": 3.77}, "direct_multiphonon_cross_section_at_300_K_cm²": {"HSE06": 5.4e-19, "r²SCAN": 2.3e-18}, "in_HSE06": {"coupling_eV_per_u½Å": 0.034, "coupling_taken_at": "C_Al–Y_Al(-3)", "Sommerfeld_factor_at_300_K": 0.00023, "coefficient_at_300_K_cm³_per_s": 1e-11, "cross_section_cm²": {"150 K": 4.1e-20, "450 K": 1.9e-18}, "its_activation_energy_near_300_K_eV": 0.09}}, "hole_capture": {"reaction": "C_Al–Y_Al(-3) + h⁺ → C_Al–Y_Al(-2)", "centre": "attractive", "energy_released_eV": {"HSE06": 5.67, "DD-r²SCAN": 6.8, "HISS": 6.31, "r²SCAN": 4.99}, "barrier_on_the_curves_eV": {"HSE06": "over 2.5", "DD-r²SCAN": "over 2.5", "HISS": "over 2.5", "r²SCAN": "over 2.5"}, "Marcus's_barrier_eV": {"HSE06": 2.01, "DD-r²SCAN": "over 2.5", "HISS": 2.39, "r²SCAN": 1.48}, "emitted_light_eV": {"HSE06": 3.97, "DD-r²SCAN": 5.0, "HISS": 4.48, "r²SCAN": 3.38}, "its_width_at_0_K_eV": {"HSE06": 0.67, "DD-r²SCAN": 0.69, "HISS": 0.7, "r²SCAN": 0.65}, "absorbed_light_that_frees_the_carrier_eV": {"HSE06": 7.64, "DD-r²SCAN": 8.91, "HISS": 8.42, "r²SCAN": 6.9}, "doubts_on_the_cross_section": "In HSE06 the capture releases over three times its relaxation energy, where one vibration gives far too little, and other routes usually take over. An attractive centre often captures much faster through its hydrogen-like states.", "direct_multiphonon_cross_section_at_300_K_cm²": {"HSE06": "under 1e-24", "DD-r²SCAN": "under 1e-24", "HISS": "under 1e-24", "r²SCAN": "under 1e-24"}, "in_HSE06": {"coupling_eV_per_u½Å": 0.008, "coupling_taken_at": "C_Al–Y_Al(-2)", "Sommerfeld_factor_at_300_K": 46.0}}, "agreement_between_methods": {"the_level_lies": {"in the gap's upper half": "HSE06, DD-r²SCAN, HISS and r²SCAN"}, "the_lower_barrier_on_the_curves_is": {"the electron's": "HSE06 and r²SCAN"}, "the_electron's_capture_is": {"inverted": "HSE06, DD-r²SCAN, HISS and r²SCAN"}, "the_hole's_capture_is": {"inverted": "HSE06, DD-r²SCAN, HISS and r²SCAN"}, "range_of_λ_among_the_hybrids_as_percent_of_its_mean": 7}, "atoms_in_HSE06": {"orbital_that_takes_the_carrier": "By Löwdin's projections at x = 0.4 and one k-point, which can make like atoms differ, it has 51% on C1 (mostly p), 19% on O1 (mostly p) and 7% on Al1 (mostly p), and 0% on the half of the atoms that is furthest from the defect.", "bonds_and_near_distances_that_change_most_Å_from_-2_to_-3": ["Al2–C1 2.364 → 1.908", "Al2–O1 2.121 → 2.519", "Al3–O1 2.064 → 1.776", "O3–Y1 3.121 → 2.894", "O12–Al3 2.034 → 2.178", "Al1–C1 2.100 → 1.961"], "columns": "atom | place at x = 0, in Å from the defect's middle | move to x = 1, in Å | moments at x = 0 and 1, in μB | Bader charges likewise", "nearest_atoms": ["C1 | 0.70 0.13 0.27 | 0.53 -0.25 0.00 | 0.48 0.00 | 0.43 -0.33", "Y1 | -0.34 -0.06 -1.87 | 0.06 -0.05 0.16 | 0.04 0.00 | 2.18 2.20", "O1 | 1.31 -0.32 1.22 | 0.02 0.23 0.29 | 0.21 0.00 | -1.38 -1.31", "O2 | -1.31 1.40 0.61 | -0.02 -0.01 -0.02 | 0.00 0.00 | -1.64 -1.69", "O3 | -1.12 -1.72 0.65 | 0.03 0.04 -0.07 | 0.03 0.00 | -1.69 -1.69", "O4 | -2.34 -0.19 -1.38 | 0.02 0.01 -0.02 | 0.00 0.00 | -1.65 -1.65", "O5 | 0.52 1.81 -1.51 | -0.01 -0.01 0.04 | 0.02 0.00 | -1.66 -1.67", "O6 | -1.87 -0.08 3.05 | -0.01 0.01 0.00 | 0.00 0.00 | -1.71 -1.71", "Al1 | 2.06 1.46 -0.62 | 0.01 -0.04 0.01 | 0.07 0.00 | 2.56 2.54", "O7 | 0.75 -1.79 -1.41 | -0.04 -0.14 -0.17 | 0.02 0.00 | -1.65 -1.66", "O8 | 0.45 1.27 3.06 | -0.04 0.06 0.11 | 0.00 0.00 | -1.70 -1.70", "O9 | 0.40 -1.46 3.13 | -0.04 -0.02 0.04 | 0.01 0.00 | -1.70 -1.70", "O10 | 1.16 -0.10 -3.62 | -0.01 0.01 0.01 | 0.00 0.00 | -1.68 -1.69", "O11 | -1.15 -1.37 -3.62 | 0.01 0.00 0.01 | 0.00 0.00 | -1.68 -1.69", "Al2 | 2.12 -1.72 -0.16 | -0.09 -0.06 -0.07 | 0.01 0.00 | 2.58 2.54", "Al3 | 1.99 1.35 2.22 | -0.08 0.05 0.05 | 0.02 0.00 | 2.58 2.58", "O12 | 3.41 1.29 0.76 | 0.06 0.04 -0.02 | 0.00 0.00 | -1.72 -1.72"]}, "curves_in_HSE06": {"columns": "x | Q in u½Å | the cell's energy in eV above its own minimum, of C_Al–Y_Al(-2) | of C_Al–Y_Al(-3). Brackets mark a point that the curve leaves out, as one charge's electrons are changing their state there or before it, and a dash one that wasn't obtained.", "points": ["-0.81 | -2.96 | 2.586 | 4.438", "-0.60 | -2.20 | 1.399 | 3.221", "-0.41 | -1.49 | 0.612 | 2.394", "-0.27 | -0.99 | 0.253 | 1.991", "0.00 | 0.00 | 0.000 | 1.577", "0.20 | 0.73 | 0.090 | 1.419", "0.40 | 1.47 | 0.263 | 1.163", "0.60 | 2.20 | 0.441 | 0.714", "0.80 | 2.94 | 0.722 | 0.226", "1.00 | 3.67 | 1.300 | 0.000", "1.17 | 4.28 | 2.115 | 0.198", "1.29 | 4.72 | 2.919 | 0.611", "1.43 | 5.24 | 4.089 | 1.401", "1.58 | 5.79 | 5.581 | 2.590"]}, "host_crystal": {"primitive_cell_Å": ["-4.7596 0.0000 0.0000", "2.3798 -4.1219 0.0000", "-2.3798 1.3740 4.3321"], "supercell_matrix": [[-2, -3, -1], [0, 2, -1], [3, 0, -1]], "nearest_image_Å": 12.7, "means_over_directions_in_r²SCAN": {"optical_permittivity": 3.1, "static_permittivity": 10.1, "mean_longitudinal_optical_phonon_meV": 108}, "masses_of_one_band_and_valley_in_HSE06": {"electron": {"density_of_states": 0.38, "harmonic_mean": 0.38}, "hole": {"density_of_states": 2.1, "harmonic_mean": 0.9}}}, "notes_on_the_results": {"notes_with_values_in_HSE06_unless_they_name_another_method": ["This C_Al–Y_Al(-2) lies 0.34 eV above the lowest that was found at that charge, and so is metastable. The level between the two charges' lowest states is at 6.01 eV from the valence band's edge.", "C_Al–Y_Al(-2) is never the lowest charge (a negative U), by at least 0.08 eV: -1 and -3 are equal at 6.09 eV from the valence band's edge.", "The search for starts, in HSE06 or r²SCAN, met a state a little under its own lowest C_Al–Y_Al(-3), at this charge or another, in which the host had rearranged further or another defect had formed. That state wasn't taken as a start.", "At its own structure C_Al–Y_Al(-3) has a lower electronic state than the one whose values are given: by 0.07 eV in DD-r²SCAN (net spin 0 μB), 0.03 eV in HISS (net spin 0 μB) and 0.05 eV in r²SCAN (net spin 0 μB).", "At the other charge's structure C_Al–Y_Al(-3) has a lower electronic state than the one whose values are given: by 0.28 eV in HSE06 (net spin 2 μB), 0.51 eV in DD-r²SCAN (net spin 2 μB), 0.37 eV in HISS (net spin 2 μB) and 0.43 eV in r²SCAN (net spin 2 μB).", "In DD-r²SCAN and HISS the level stops moving along the line before it reaches the conduction band. An excited state, which an extended curve may follow, or other motions could still take it there, so this doesn't show that electrons are captured slowly."]}, "run_times": ["HSE06 relaxation and search for lower electronic states in our DFT code, 4 runs (190 atoms): 22 to 62 s each on one H100.", "HSE06 in our DFT code: both charges' relaxations, the points of both curves, and the searches for lower electronic states (190 atoms): 226 s on one H100.", "HSE06 relaxation of the perfect supercell, and band edges in the primitive cell, in our DFT code (190 atoms): 22 s on one H200.", "HSE06 electron–phonon couplings with the band edges in our DFT code (190 atoms): 113 s on one H100.", "DD-r²SCAN in our DFT code: both charges' relaxations, the points of both curves, and the searches for lower electronic states (190 atoms): 445 s on one H100.", "DD-r²SCAN relaxation of the perfect supercell, and band edges in the primitive cell, in our DFT code (190 atoms): 14 s on one H200.", "HISS in our DFT code: both charges' relaxations, the points of both curves, and the searches for lower electronic states (190 atoms): 476 s on one H100.", "HISS relaxation of the perfect supercell, and band edges in the primitive cell, in our DFT code (190 atoms): 28 s on one H200.", "r²SCAN in our DFT code: both charges' relaxations, the points of both curves, and the searches for lower electronic states (190 atoms): 1,257 s on 32 vCPUs (Intel Xeon 6975P-C).", "r²SCAN relaxation of the perfect supercell, and band edges in the primitive cell, in our DFT code (190 atoms): 12 s on 32 vCPUs (AMD EPYC)."]}